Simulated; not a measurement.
{"formula": "Y3Au3Zn8", "space_group": "C2/m", "property": "electric field gradients and quadrupole couplings", "method": {"name": "r²SCAN", "program": "dft", "known_error": "These runs use's own PAW data, which differ from the ground state's."}, "notes": ["The gradients are for atoms at rest. Vzz is the tensor's principal value of largest size. A coupling is the size of eQVzz/h, for the isotope's tabulated quadrupole moment Q (Stone, IAEA, INDC(NDS)-0833, 2021). A site's number counts its element's sites in the structure's order.", "Spin–orbit coupling is left out, which can move the gradients at and beside Au. In our tests it moved some heavy elements' by next to nothing, and Bi's in Bi₂Se₃ by over half."], "caution": "Some of these results are doubtful; see the notes after them.", "values": {"sites": {"Y1": {"Vzz_1e21_V_per_m2": -7.28, "asymmetry": 0.24}, "Y2": {"Vzz_1e21_V_per_m2": 3.0, "asymmetry": 0.44}, "Au1": {"Vzz_1e21_V_per_m2": -9.81, "asymmetry": 1.0, "isotope": "197Au", "quadrupole_coupling_size_MHz": 130, "highest_NQR_line_MHz": 74.8}, "Au2": {"Vzz_1e21_V_per_m2": -18.4, "asymmetry": 0.99, "isotope": "197Au", "quadrupole_coupling_size_MHz": 243, "highest_NQR_line_MHz": 140}, "Zn1": {"Vzz_1e21_V_per_m2": 3.53, "asymmetry": 0.12, "isotope": "67Zn", "quadrupole_coupling_size_MHz": 10.4, "highest_NQR_line_MHz": 3.12}, "Zn2": {"Vzz_1e21_V_per_m2": 4.83, "asymmetry": 0.22, "isotope": "67Zn", "quadrupole_coupling_size_MHz": 14.2, "highest_NQR_line_MHz": 4.23}, "Zn3": {"Vzz_1e21_V_per_m2": 4.27, "asymmetry": 0.41, "isotope": "67Zn", "quadrupole_coupling_size_MHz": 12.6, "highest_NQR_line_MHz": 3.67}, "Zn4": {"Vzz_1e21_V_per_m2": -2.74, "asymmetry": 0.35, "isotope": "67Zn", "quadrupole_coupling_size_MHz": 8.08, "highest_NQR_line_MHz": 2.37}}}, "structure": {"cell": {"a": 15.551, "b": 4.331, "c": 9.087, "beta": 124.17}, "sites": [["Y", "2a", 0, 0, 0], ["Y", "4i", 0.2966, 0, 0.3027], ["Au", "2c", 0, 0, 0.5], ["Au", "4i", 0.3431, 0, 0.98], ["Zn", "4i", 0.1361, 0, 0.4134], ["Zn", "4i", 0.1377, 0, 0.8483], ["Zn", "4i", 0.3369, 0, 0.6907], ["Zn", "4i", 0.4983, 0, 0.6851]], "relaxed_in": "r²SCAN", "starting_structure": "a calculated one from the Alexandria database"}, "ground_state": {"method": "r²SCAN", "program": "dft", "energy_above_hull_meV_per_atom": 4, "magnetic_order": "none"}, "notes_on_the_results": {"notes": ["By Löwdin's projections in the DFT code, Au1's d orbitals hold 9.71 electrons, and dxy + dx²−y² − (dxz + dyz)/2 − dz² is +0.02, with z along the axis of Vzz; Au2's d orbitals hold 9.67 electrons, and dxy + dx²−y² − (dxz + dyz)/2 − dz² is +0.01, with z along the axis of Vzz. These counts move charge from anions to cations, so they compare only between sites with like neighbours, and to about 0.03 electron. A positive imbalance makes Vzz more positive, but uneven p orbitals, which aren't counted, often outweigh it.", "The gradient at Au1 and Au2 is less sure than the known error says. Those of linear gold(I) were 11 to 38% too small, and those of square-planar gold(III) up to 1.9 mm/s off, most of all where the measured one is near zero.", "At Y1, Y2, Zn1, Zn2, Zn3 and Zn4, a coarser mesh of k-points may change the gradient by up to a quarter, or by 0.04 × 10²¹ V/m² where it is small.", "Where the asymmetry is near 1, Vzz's sign and axis say little."]}, "run_times": {"this_property": ["r²SCAN single point with electric field gradients (14 atoms, 768 k-points): 22 s on 16 vCPUs (Intel Xeon).", "r²SCAN single point with electric field gradients on a coarser k-mesh as a check (14 atoms, 400 k-points): 32 s on 4 vCPUs (Intel Xeon).", "r²SCAN single point (14 atoms, 400 k-points): 26 s on 16 vCPUs (AMD EPYC).", "Together these used 15 vCPU-minutes."]}}